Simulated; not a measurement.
{"formula": "RbInBiH", "space_group": "R3m", "property": "effective masses", "method": {"name": "r²SCAN+rVV10 without spin–orbit coupling or phonons, as the bare bands' conductivity masses, averaged over each edge's carriers at 300 K", "program": "The DFT code and BoltzTraP2 26.3.1", "known_error": "In our tests on two lead chalcogenides, of whose gaps spin–orbit coupling takes much, masses without it were about four times the measured ones or more."}, "notes": ["A carrier's mass is the harmonic mean over directions.", "The distance to the next band is the least at one k-point, among the states within 0.1 eV of the edge.", "Spin–orbit coupling splits a degenerate valence top, and can make the holes' density-of-states mass lighter.", "Values are capped at 50 mₑ. A heavier mass is only rough, and the interpolation's noise can make it far too light.", "Coordinates of k are in the reciprocal axes of the conventional cell.", "The remaining notes are on the crystal's structure and ground state.", "Without spin–orbit coupling, the gap in r²SCAN+rVV10 of a compound of Pb, Bi or Po can be far wider than the real one, as it is in PbTe and Bi₂Te₃.", "With spin–orbit coupling a gap in r²SCAN+rVV10 is usually too narrow, so it needn't be nearer the real one than the gap without."], "caution": "Some of these results are doubtful; see the notes after them.", "values": {"electron_mass_mₑ": 0.036, "electron_masses_by_direction_mₑ": {"in the ab plane": 0.025, "along c": 0.33}, "electron_density_of_states_mass_mₑ": 0.052, "effective_density_of_conduction_states_at_300_K_per_cm3": 3e+17, "conduction_bottom_at": "zone-boundary point k = (0, 0, 1.5)", "distance_to_the_next_conduction_band_eV": 2.74, "hole_mass_mₑ": 0.44, "hole_masses_by_direction_mₑ": {"in the ab plane": 0.29, "along c": "over 50"}, "hole_density_of_states_mass_mₑ": 2.3, "effective_density_of_valence_states_at_300_K_per_cm3": 8.7e+19, "valence_top_at": "Γ", "distance_to_the_next_valence_band_eV": 0.0}, "structure": {"cell": {"a": 4.679, "c": 19.957}, "sites": [["Rb", "3a", 0, 0, 0], ["In", "3a", 0, 0, 0.4782], ["Bi", "3a", 0, 0, 0.1999], ["H", "3a", 0, 0, 0.3865]], "relaxed_in": "r²SCAN+rVV10", "starting_structure": "a calculated one from the Alexandria database"}, "ground_state": {"method": "r²SCAN+rVV10", "program": "dft", "energy_above_hull_meV_per_atom": 10, "magnetic_order": "none"}, "notes_on_the_results": {"notes": ["Spin–orbit coupling, which is left out, takes much of HSE06's gap, so the real masses may be far from these, and even several times lighter.", "The valence band comes within 0.02 eV of its top at the zone-boundary point k = (0, 0, 1.5) too.", "Holes, whose edge lies at Γ: 0.29 mₑ in the ab plane and 410 along c, with a harmonic mean of 0.44. Their band comes within 0.02 eV of that edge at the zone-boundary point k = (0, 0, 1.5), where the gap counts as direct. Their density-of-states mass, with all bands and valleys, is 2.29 mₑ. Two bands meet at the edge, to within 5 meV.", "With spin–orbit coupling HSE06 leaves little or no gap, so the real crystal may be a semimetal without these band edges."]}, "run_times": {"this_property": ["r²SCAN+rVV10 single point with band energies, 4 runs (4 atoms, 196 k-points): from 9 s (bands at 86 k-points) to 15 s (bands at 230 k-points) on 4 vCPUs (Intel Xeon), summing to 44 s.", "r²SCAN+rVV10 single point with band energies, 2 runs (4 atoms, 196 k-points, bands at 320 k-points): 8 to 10 s each on 16 vCPUs (Intel Xeon).", "BoltzTraP2, band interpolation and Boltzmann transport (4 atoms, 3 bands, 535 irreducible k-points): 21 s on 4 vCPUs (AMD EPYC).", "Together these used 9.1 vCPU-minutes."]}}